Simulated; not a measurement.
{"formula": "Li3USn2Se6", "space_group": "C2/m", "property": "magnetic ordering temperature, exchange couplings and magnons", "method": {"name": "r²SCAN fit to collinear orders' energies, with a classical Monte Carlo", "program": "The DFT code and UppASD 6.0.2", "known_error": "Our tests had too few crystals with such spins to give its error."}, "notes": ["These values belong to the calculated collinear order, which may well not be the real one, and another order would have others.", "The couplings are from the energies of collinear orders, with the relaxed crystal held. 10 runs were made, in cells of up to 24 atoms. The k-meshes have 32 to 40 points.", "The Curie–Weiss temperature is much rougher than an ordering temperature, and can have the wrong sign where couplings compete.", "With the same couplings, quantum spins S would have mean-field and Curie–Weiss temperatures (S + 1)/S times as large as these classical ones.", "The remaining notes are on the crystal's structure and ground state.", "A partly filled 5f shell has several states in r²SCAN, and a calculation can end in one that is up to 0.1 eV per atom above the lowest, with another gap and another ranking of the magnetic orders.", "The ground state's moments on uranium are the spins alone, without the orbital moments that spin–orbit coupling brings. The real moments on uranium, and their order, may be quite different, or they may vanish.", "r²SCAN puts the filled 5f levels of uranium too high and the empty ones too low, so the real gap may be much wider than r²SCAN's.", "r²SCAN can choose the wrong magnetic order, or give one to a crystal that really has none."], "caution": "Some of these results are doubtful; see the notes after them.", "values": {"neel_temperature_K": null}, "structure": {"cell": {"a": 7.241, "b": 12.625, "c": 6.796, "beta": 110.49}, "sites": [["Li", "2a", 0, 0, 0], ["Li", "4g", 0, 0.3431, 0], ["U", "2d", 0, 0.5, 0.5], ["Sn", "4h", 0, 0.1687, 0.5], ["Se", "4i", 0.2668, 0, 0.7455], ["Se", "8j", 0.2387, 0.3446, 0.7544]], "relaxed_in": "r²SCAN", "starting_structure": "a calculated one from the Alexandria database"}, "ground_state": {"method": "r²SCAN", "program": "dft", "energy_above_hull_meV_per_atom": 34, "magnetic_order": "antiferromagnetic"}, "notes_on_the_results": {"notes": ["Because of the f moments of U, none of the figures below is given as a value.", "They are fitted to E = −Σ J e·e over pairs of unit vectors, so a positive J favours parallel spins. There are 5 couplings, out to 9.1 Å, which take in those of longer bonds. They have as many terms as there are energies, so nothing tests the fit. The spins are U 1.0 μB, as their shares of the net moment when all are parallel. Spin–orbit coupling is left out, and the functional describes the f moments of U badly, so what follows may be far from the truth.", "The chief couplings in meV, each with the first atom's number of such neighbours and how their spins lie: U–U −0.59 (2 at 6.80 Å, opposed), −0.77 (2 at 7.24 Å, parallel), −0.61 (4 at 7.28 Å, opposed), −0.75 (2 at 8.01 Å, opposed), −0.27 (4 at 9.05 Å, parallel).", "All of one atom's couplings add up to: U +2.53 meV. In such a sum each counts as positive where it favours this order. In the model, parallel spins lie 5.1 meV per spin above this order, with the structure held.", "Cooled in UppASD, the model ends in a spiral or canted state, 0.04 meV per spin below this order. That gain is 3.1% of the cooled state's energy. In that state the U–U pairs at 7.24 Å that are parallel in this order have a mean cosine of +0.31, and the U–U pairs at 7.28 Å that are opposed in this order have a mean cosine of −0.81.", "In a classical Monte Carlo (UppASD) the cooled state orders at 4.2 K, against 10 K in mean field. That state isn't the collinear order that was calculated. The Curie–Weiss temperature is −30 K for these classical spins.", "The remaining notes are on the crystal's structure and ground state.", "The ground state's band edges weren't searched for again with spin–orbit coupling, so its gap with that may be too wide."]}, "run_times": {"this_property": ["r²SCAN single point, 10 runs (24 atoms, spin-polarised): from 10 s (40 k-points) to 37 s (32 k-points) on 16 vCPUs, summing to 4.1 min.", "UppASD, classical Heisenberg Monte Carlo temperature scan with the model's ground state (2 spins and 14 couplings per cell, supercells of some thousands of spins): 31 s on 16 vCPUs (AMD EPYC).", "Together these used 73 vCPU-minutes."]}}